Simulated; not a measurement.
{"formula": "HfPt2Ga2", "space_group": "Pmmn", "property": "electric field gradients and quadrupole couplings", "method": {"name": "r²SCAN", "program": "dft", "known_error": "These runs use's own PAW data, which differ from the ground state's."}, "notes": ["The gradients are for atoms at rest. Vzz is the tensor's principal value of largest size. A coupling is the size of eQVzz/h, for the isotope's tabulated quadrupole moment Q (Stone, IAEA, INDC(NDS)-0833, 2021). A site's number counts its element's sites in the structure's order.", "Spin–orbit coupling is left out, which can move the gradients at and beside Hf and Pt. In our tests it moved some heavy elements' by next to nothing, and Bi's in Bi₂Se₃ by over half."], "caution": "Some of these results are doubtful; see the notes after them.", "structure": {"origin_choice": 2, "cell": {"a": 4.343, "b": 4.38, "c": 9.388}, "sites": [["Hf", "2a", 0.25, 0.25, 0.1878], ["Pt", "2b", 0.25, 0.75, 0.0301], ["Pt", "2b", 0.25, 0.75, 0.6487], ["Ga", "2a", 0.25, 0.25, 0.5121], ["Ga", "2a", 0.25, 0.25, 0.8177]], "relaxed_in": "r²SCAN", "starting_structure": "a calculated one from the Alexandria database"}, "values": {"sites": {"Hf": {"Vzz_1e21_V_per_m2": -7.97, "asymmetry": 0.17, "isotope": "177Hf", "quadrupole_coupling_size_MHz": 649, "highest_NQR_line_MHz": 139}, "Pt1": {"Vzz_1e21_V_per_m2": 15.3, "asymmetry": 0.56, "Vzz_axis": "along b"}, "Pt2": {"Vzz_1e21_V_per_m2": -12.7, "asymmetry": 0.34, "Vzz_axis": "along b"}, "Ga1": {"Vzz_1e21_V_per_m2": 5.8, "asymmetry": 0.38, "isotope": "69Ga", "quadrupole_coupling_size_MHz": 24.0, "highest_NQR_line_MHz": 12.3}, "Ga2": {"Vzz_1e21_V_per_m2": 3.44, "asymmetry": 0.06, "isotope": "69Ga", "quadrupole_coupling_size_MHz": 14.2, "highest_NQR_line_MHz": 7.12}}}, "ground_state": {"method": "r²SCAN", "program": "dft", "energy_above_hull_meV_per_atom": 90, "magnetic_order": "none"}, "notes_on_the_results": {"notes": ["By Löwdin's projections in the DFT code, Pt1's d orbitals hold 8.94 electrons, and dxy + dx²−y² − (dxz + dyz)/2 − dz² is +0.02, with z along the axis of Vzz; Pt2's d orbitals hold 8.93 electrons, and dxy + dx²−y² − (dxz + dyz)/2 − dz² is +0.01, with z along the axis of Vzz. These counts move charge from anions to cations, so they compare only between sites with like neighbours, and to about 0.03 electron. A positive imbalance makes Vzz more positive, but uneven p orbitals, which aren't counted, often outweigh it.", "The gradient at Pt1 and Pt2 is what is left of large parts that cancel.", "At Hf, Ga1 and Ga2, a coarser mesh of k-points may change the gradient by up to a quarter, or by 0.04 × 10²¹ V/m² where it is small.", "We haven't compared a gradient at Pt1 and Pt2 with measurement, so the known error doesn't cover it."]}, "run_times": {"this_property": ["r²SCAN single point with electric field gradients (10 atoms, 2,184 k-points): 72 s on 16 vCPUs (Intel Xeon).", "r²SCAN single point with electric field gradients on a coarser k-mesh as a check (10 atoms, 1,100 k-points): 1.9 min on 4 vCPUs (Intel Xeon).", "r²SCAN single point (10 atoms, 486 k-points): 81 s on 4 vCPUs (Intel Xeon).", "Together these used 32 vCPU-minutes."]}}